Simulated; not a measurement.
{"formula": "RbErBeSe3", "space_group": "Cmcm", "property": "orbital make-up of the electronic states", "method": {"name": "r²SCAN+rVV10, with Löwdin's projections of the states", "program": "our DFT code", "known_error": "In our tests on 61 crystals, our DFT code and VASP agreed within 0.05 eV on a centre and 1 point on a share nine times in ten, but another choice of orbitals often changes a share by 10 to 60% of itself, and typically moves a centre by 0.1 eV, or by 0.3 for an early metal's d and 0.7 for a metal's p."}, "notes": ["Our DFT code projects the states on free atoms' orbitals, made orthogonal by Löwdin's method, and our own script averages over energy, so counts and shares are approximate.", "A shell's centre is the mean energy of the middle 80% of its filled states, over all its element's atoms, and its marks are the means around their 10% and 90% points. Its count includes its share of the bonds, so a formally empty shell has one too.", "Energies are from the valence-band top, and states are counted down to −17 eV. A shell may have gaps between its marks, so its centre is a mean and needn't be a level. Weight in a distant band can pull a mark far out, and the centre too.", "The shares of the highest filled and the lowest empty state are means over any states that are degenerate with them. Those within 0.3 eV can differ, since a flatter band nearby can outweigh that state.", "The rest of the states lies in shells that aren't named, such as most elements' outer s, or in no orbital, as between the atoms. Most metals' empty p shells aren't projected on, so their neighbours' counts and shares take in part of that weight.", "The d shell of Er is wide enough to take in part of the neighbours' states, so its weight in the filled states can be too high.", "These states are calculated without spin–orbit coupling, which would split Rb 4p and Se 4p.", "The remaining notes are on the crystal's structure and ground state.", "Er is calculated as trivalent, with its 4f electrons held in the core, so their moment and levels are left out. Its PAW file is pslibrary's, regenerated with an added f projector that was set by agreement with VASP.", "The gap in r²SCAN+rVV10 is usually too narrow, but the 4f levels that are left out, above all Pr's and Tb's, can really lie inside a wide gap, and make the real one narrower still."], "values": {"filled_shells": {"Rb 4p": {"electrons_per_atom": 6.0, "centre_eV": -10.49, "lower_mark_eV": -10.7, "upper_mark_eV": -10.4}, "Er 5d": {"electrons_per_atom": 1.8, "centre_eV": null, "lower_mark_eV": null, "upper_mark_eV": -1.2}, "Se 4p": {"electrons_per_atom": 4.7, "centre_eV": -1.97, "lower_mark_eV": -3.8, "upper_mark_eV": -0.6}}, "shares_within_0.3_eV_of_the_valence_band_top_percent": {"Se 4p": 96, "Er 5d": 2, "the rest": 2}, "shares_within_0.3_eV_of_the_conduction_band_bottom_percent": {"Er 5d": 65, "Se 4p": 10, "the rest": 25}, "shares_of_the_highest_filled_state_percent": {"Se 4p": 99, "the rest": 1}, "shares_of_the_lowest_empty_state_percent": {"Er 5d": 65, "Se 4p": 8, "the rest": 27}}, "structure": {"cell": {"a": 3.979, "b": 14.991, "c": 10.656}, "sites": [["Rb", "4c", 0, 0.2611, 0.25], ["Er", "4a", 0, 0, 0], ["Be", "4c", 0, 0.5417, 0.25], ["Se", "4c", 0, 0.9476, 0.25], ["Se", "8f", 0, 0.379, 0.5737]], "relaxed_in": "r²SCAN+rVV10", "starting_structure": "a calculated one from the Open Quantum Materials Database"}, "ground_state": {"method": "r²SCAN+rVV10", "program": "our DFT code", "energy_above_hull_meV_per_atom": 26, "magnetic_order_without_4f_moments": "none"}, "notes_on_the_results": {"notes": ["Part of Er 5d lies far down, among the s bands, which pull its lower mark down to −11.7 eV, and can pull its centre too, which comes out at −3.31 eV, so neither is given as a value.", "The highest energy at which Rb 4p holds most of the states is −10.29 eV, and the next band begins 5.35 eV above that."]}, "run_times": {"this_property": ["Our DFT code, r²SCAN+rVV10 single point with density of states (12 atoms, 147 k-points, 1,350-point k-mesh for the density of states): 79 s on 16 vCPUs (Intel Xeon)."]}}